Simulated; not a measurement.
{"formula": "EuZn2Ge2", "space_group": "P4/nmm", "property": "orbital make-up of the electronic states", "method": {"name": "r²SCAN, with Löwdin's projections of the states", "program": "our DFT code", "known_error": "In our tests on 61 crystals, our DFT code and VASP agreed within 0.05 eV on a centre and 1 point on a share nine times in ten, but another choice of orbitals often changes a share by 10 to 60% of itself, and typically moves a centre by 0.1 eV, or by 0.3 for an early metal's d and 0.7 for a metal's p."}, "notes": ["Our DFT code projects the states on free atoms' orbitals, made orthogonal by Löwdin's method, and our own script averages over energy, so counts and shares are approximate.", "A shell's centre is the mean energy of the middle 80% of its filled states, over all its element's atoms, and its marks are the means around their 10% and 90% points. Its count includes its share of the bonds, so a formally empty shell has one too.", "In our tests against measurement (in arXiv:1505.05245 and arXiv:2007.11150), r²SCAN put the d states of Zn and Cd 1.6 to 3.2 eV too high.", "Energies are from the Fermi level, and states are counted down to −12 eV, or −17 for Eu 5d, Zn 3d, Ge 4s and Ge 4p. A shell may have gaps between its marks, so its centre is a mean and needn't be a level. Weight in a distant band can pull a mark far out, and the centre too.", "Densities of states are of both spins, and are converged to about 5%, except beside narrow peaks and in dips. Those at the Fermi level are averaged over about 0.1 eV, so beside a steep edge they take in its tail.", "The rest of the states lies in shells that aren't named, such as most elements' outer s, or in no orbital, as between the atoms. Most metals' empty p shells aren't projected on, so their neighbours' counts and shares take in part of that weight.", "The d shell of Eu is wide enough to take in part of the neighbours' states, so its weight in the filled states and at the Fermi level can be too high.", "These states are calculated without spin–orbit coupling, which would split Eu 4f.", "The remaining notes are on the crystal's structure and ground state.", "r²SCAN puts Eu's filled 4f levels too high, which narrows the gap of a compound of divalent Eu or closes it, and its volume can be 5% too small.", "r²SCAN can choose the wrong magnetic order in a metal."], "caution": "The crystal's structure or ground state is in some doubt; see the notes after the results.", "structure": {"origin_choice": 2, "cell": {"a": 4.313, "c": 10.484}, "sites": [["Eu", "2c", 0.25, 0.25, 0.2502], ["Zn", "2a", 0.75, 0.25, 0], ["Zn", "2c", 0.25, 0.25, 0.6328], ["Ge", "2b", 0.75, 0.25, 0.5], ["Ge", "2c", 0.25, 0.25, 0.8649]], "relaxed_in": "r²SCAN", "starting_structure": "a calculated one from the Materials Project"}, "values": {"filled_shells": {"Eu 5d": {"electrons_per_atom": 1.9, "centre_eV": -3.83, "lower_mark_eV": -9.8, "upper_mark_eV": -0.8}, "Eu 4f": {"electrons_per_atom": 6.9, "centre_eV": -0.41, "lower_mark_eV": -0.6, "upper_mark_eV": -0.3}, "Zn 3d": {"electrons_per_atom": 9.9, "centre_eV": -7.94, "lower_mark_eV": -8.3, "upper_mark_eV": -7.6}, "Ge 4s": {"electrons_per_atom": 1.5, "centre_eV": -8.79, "lower_mark_eV": -11.1, "upper_mark_eV": -3.5}, "Ge 4p": {"electrons_per_atom": 3.4, "centre_eV": -3.18, "lower_mark_eV": -7.1, "upper_mark_eV": -1.0}}, "states_at_the_fermi_level_per_eV_per_atom": 0.29, "mean_states_per_eV_per_atom_in_ranges_from_the_fermi_level": {"−1.5 to 0 eV": 1.17, "−0.3 to 0 eV": 0.49, "0 to 0.3 eV": 0.21, "0 to 1.5 eV": 0.29}, "shares_at_the_fermi_level_percent": {"Ge 4p": 41, "Eu 4f": 34, "Eu 5d": 11, "Ge 4s": 5, "Zn 3d": 2, "the rest": 7}, "states_at_the_fermi_level_per_eV_per_atom_of_its_element": {"Eu 5d": 0.16, "Eu 4f": 0.49, "Zn 3d": 0.011, "Ge 4s": 0.039, "Ge 4p": 0.3}}, "ground_state": {"method": "r²SCAN", "program": "our DFT code", "energy_above_hull_meV_per_atom": 0, "magnetic_order": "antiferromagnetic", "kind_of_order_is_decided_in_this_method": false}, "notes_on_the_results": {"notes": ["Within 1.5 eV of the Fermi level the density of states, per eV and atom and averaged over about 0.1 eV, is highest (6.01) at −0.40 eV. It stays above half of that from −0.53 to −0.33 eV. Within 1.5 eV of the Fermi level it is lowest (0.15) at +0.70 eV.", "The remaining notes are on the crystal's structure and ground state.", "The magnetic order is undecided, since the lowest states are too close to rank with confidence."]}, "run_times": {"this_property": ["Our DFT code, r²SCAN single point with density of states (20 atoms, 192 k-points, 900-point k-mesh for the density of states, spin-polarised): 5.5 min on 16 vCPUs (Intel Xeon)."]}}